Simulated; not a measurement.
{"formula": "Ti4PdAl5", "space_group": "P4/mmm", "property": "electric field gradients and quadrupole couplings", "method": {"name": "r²SCAN", "program": "our DFT code", "known_error": "In our tests on 74 crystals, none a known magnet or with a U, 83 quadrupole couplings lay typically 10% from the measured ones, but small ones can be far off, and in four salts with nearly degenerate d orbitals Fe's Mössbauer splittings were mostly 1.6 to 3 times too large."}, "notes": ["The gradients are for atoms at rest. Vzz is the tensor's principal value of largest size. A coupling is the size of eQVzz/h, for the isotope's tabulated quadrupole moment Q (Stone, IAEA, INDC(NDS)-0833, 2021). A site's number counts its element's sites in the structure's order.", "The gradient at Pd is what is left of large parts that cancel. In our repeats of gradients over 0.3 × 10²¹ V/m² that passed our other checks, our DFT code's and VASP's sizes differed by over a quarter at 3 of 36 sites of Pd and 12 of 55 of Pt.", "The gradients are those of the magnetic state, whose order, uneven filling of the orbitals or slight distortion can give a site a gradient or an asymmetry that the structure's symmetry forbids. Where it makes a site's atoms differ, the largest is given. An NQR line leaves out the hyperfine field of that order, which would split it."], "caution": "Some of these results are doubtful; see the notes after them.", "structure": {"cell": {"a": 2.847, "c": 19.417}, "sites": [["Ti", "2g", 0, 0, 0.1884], ["Ti", "2g", 0, 0, 0.3961], ["Pd", "1a", 0, 0, 0], ["Al", "1d", 0.5, 0.5, 0.5], ["Al", "2h", 0.5, 0.5, 0.0877], ["Al", "2h", 0.5, 0.5, 0.2927]], "relaxed_in": "r²SCAN", "starting_structure": "a calculated one from the Alexandria database"}, "values": {"sites": {"Ti1": {"Vzz_1e21_V_per_m2": 3.29, "asymmetry": 0.0, "isotope": "49Ti", "quadrupole_coupling_size_MHz": 19.7, "highest_NQR_line_MHz": 4.21}, "Ti2": {"Vzz_1e21_V_per_m2": 2.85, "asymmetry": 0.0, "isotope": "49Ti", "quadrupole_coupling_size_MHz": 17.0, "highest_NQR_line_MHz": 3.65}, "Pd": {"Vzz_1e21_V_per_m2": 6.16, "asymmetry": 0.0, "isotope": "105Pd", "quadrupole_coupling_size_MHz": 98.3, "highest_NQR_line_MHz": 29.5}, "Al1": {"Vzz_1e21_V_per_m2": -2.4, "asymmetry": 0.0, "Vzz_axis": "along c", "isotope": "27Al", "quadrupole_coupling_size_MHz": 8.52, "highest_NQR_line_MHz": 2.55}, "Al2": {"Vzz_1e21_V_per_m2": -0.97, "asymmetry": 0.0, "Vzz_axis": "along c", "isotope": "27Al", "quadrupole_coupling_size_MHz": 3.46, "highest_NQR_line_MHz": 1.04}, "Al3": {"Vzz_1e21_V_per_m2": -2.37, "asymmetry": 0.0, "Vzz_axis": "along c", "isotope": "27Al", "quadrupole_coupling_size_MHz": 8.42, "highest_NQR_line_MHz": 2.53}}}, "ground_state": {"method": "r²SCAN", "program": "our DFT code", "energy_above_hull_meV_per_atom": 16, "magnetic_order": "antiferromagnetic", "kind_of_order_is_decided_in_this_method": false}, "notes_on_the_results": {"notes": ["By Löwdin's projections, Al1's p orbital along the axis of Vzz holds 0.99 electrons, and the two across it 0.77 each on average; Al2's p orbital along the axis of Vzz holds 0.87 electrons, and the two across it 0.76 each on average; Al3's p orbital along the axis of Vzz holds 0.99 electrons, and the two across it 0.77 each on average. These counts move charge from anions to cations, so they compare only between sites with like neighbours, and to about 0.03 electron. In our tests such counts followed large changes of a gradient, but not always those of about 10%.", "At Ti1, Ti2 and Pd, a coarser mesh of k-points may change the gradient by up to a quarter, or by 0.04 × 10²¹ V/m² where it is small.", "The remaining notes are on the crystal's structure and ground state.", "The magnetic order is undecided, since the lowest states are too close to rank with confidence. Only some starts reach its moments, and DFT often gives such a metal moments that the real one lacks, so this one's may not be real."]}, "run_times": {"this_property": ["Our DFT code, r²SCAN single point with electric field gradients, 2 runs (20 atoms, spin-polarised): 33 s (288 k-points) and 64 s (676 k-points) on 16 vCPUs (AMD EPYC).", "Our DFT code, r²SCAN single point (20 atoms, 288 k-points, spin-polarised): 53 s on 16 vCPUs (AMD EPYC).", "Together these used 40 vCPU-minutes."]}}